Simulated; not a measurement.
{"formula": "BaF2", "space_group": "Fm-3m", "property": "the elastic constants, and the bulk, shear and Young's moduli", "method": {"name": "small strains, starting from the crystal as relaxed in optB86b-vdW", "program": "VASP 6.6.1", "run_in": "optB86b-vdW", "as_run": ["VASP strained the relaxed crystal, in optB86b-vdW."], "in_general": "The cell is strained slightly along each independent direction, its atoms are relaxed, and the elastic constants are read from the stresses, in the ground state's own method and magnetic order. The moduli are Hill's means for a dense polycrystal at 0 K. They say how a perfect crystal gives at first, and nothing of when it yields or breaks. Our DFT code, VASP or ABINIT gives the forces and stresses, and our own scripts fit the constants to them. Outside our DFT code they also relax the atoms, and they correct VASP's stress for its cutoff."}, "notes": ["VASP strained the relaxed crystal, in optB86b-vdW."], "values": {"bulk_modulus_in_GPa": 59, "shear_modulus_in_GPa": 24, "Young's_modulus_in_GPa": 64}, "structure": {"cell": {"a": 6.183}, "sites": [["Ba", "4a", 0, 0, 0], ["F", "8c", 0.25, 0.25, 0.25]], "relaxed_in": "optB86b-vdW", "starting_structure": "a measured one from the Crystallography Open Database"}, "notes_on_the_results": {"notes": ["Elastic constants in GPa (atoms relaxed under strains of about 1%): C₁₁ = 91.8, C₁₂ = 43.2, C₄₄ = 24.5.", "A polycrystal, by Hill's mean: bulk modulus 59.4 GPa, shear modulus 24.4 GPa, Young's modulus 64.4 GPa, Poisson's ratio 0.32."]}, "run_times": {"this_calculation": ["The learned potential PET-OMat, finite-difference Hessian to precondition DFT's relaxation, 2 runs (3 atoms): 11 s each on 4 vCPUs (AMD EPYC).", "VASP, optB86b-vdW relaxation in a fixed cell for the elastic constants, 2 runs (3 atoms, 7×7×7 k-mesh, 3 steps): 57 to 66 s each on 16 vCPUs.", "Together these used 34 vCPU-minutes."]}}